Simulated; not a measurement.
{"formula": "V6F13", "space_group": "P-1", "property": "Bader charges", "method": {"name": "r²SCAN+U (U = 1 eV on V), with Bader's analysis of the density", "program": "our DFT code", "known_error": "In our tests on over 100 crystals, our DFT code's and VASP's mean charges of an element differed by 0.01 e in the median, and by about 0.3 e at most, in perchlorates, where our DFT code's match a calculation with all the electrons."}, "notes": ["Sites are numbered by element in the order of the structure's list, and are given only where an element's atoms differ by 0.05 e or more.", "A Bader charge is not an oxidation state: in a salt it's usually smaller, and in an alloy it also counts how the atoms share the space.", "Our own script averages the atoms' charges, and gives any maximum of the density on a bond between two like atoms of a non-metal or metalloid to those atoms.", "The remaining notes are on the crystal's structure and ground state.", "In our tests on five chlorides and bromides, the gap in r²SCAN with a U was up to 1.5 eV too narrow. We have tested no fluoride, whose gap may be several eV too narrow.", "r²SCAN+U can choose the wrong magnetic order, or give one to a crystal that really has none."], "caution": "The crystal's structure or ground state is in some doubt; see the notes after the results.", "values": {"mean_charges_e": {"V": 1.71, "F": -0.79}, "charges_of_unlike_sites_e": {"V1": 1.79, "V2": 1.62, "V3": 1.85, "V4": 1.61, "V5": 1.77, "V6": 1.64, "F1": -0.81, "F2": -0.79, "F3": -0.81, "F4": -0.76, "F5": -0.81, "F6": -0.79, "F7": -0.75, "F8": -0.81, "F9": -0.81, "F10": -0.75, "F11": -0.8, "F12": -0.79, "F13": -0.81}, "mean_basin_volumes_Å3": {"V": 10.0, "F": 14.3}}, "structure": {"cell": {"a": 7.879, "b": 7.978, "c": 10.214, "alpha": 71.18, "beta": 75.88, "gamma": 62.35}, "sites": [["V", "2i", 0.0403, 0.0824, 0.2517], ["V", "2i", 0.1377, 0.2781, 0.5028], ["V", "2i", 0.2193, 0.4297, 0.0183], ["V", "2i", 0.2492, 0.4886, 0.731], ["V", "2i", 0.315, 0.6434, 0.2488], ["V", "2i", 0.4227, 0.8448, 0.4964], ["F", "2i", 0.0276, 0.7233, 0.6259], ["F", "2i", 0.0524, 0.4198, 0.8913], ["F", "2i", 0.1124, 0.5569, 0.3882], ["F", "2i", 0.1044, 0.8787, 0.1543], ["F", "2i", 0.1665, -0.003, 0.6117], ["F", "2i", 0.1803, 0.6791, 0.8556], ["F", "2i", 0.23, 0.1807, 0.1353], ["F", "2i", 0.2596, 0.8426, 0.3643], ["F", "2i", 0.3159, 0.2865, 0.6198], ["F", "2i", 0.3526, 0.4797, 0.1262], ["F", "2i", 0.3987, 0.1276, 0.3966], ["F", "2i", 0.45, 0.306, 0.8726], ["F", "2i", 0.4706, 0.567, 0.6219]], "relaxed_in": "r²SCAN+U (U = 1 eV on V)", "starting_structure": "a calculated one from the Materials Project"}, "ground_state": {"method": "r²SCAN+U", "program": "our DFT code", "energy_above_hull_meV_per_atom": 66, "magnetic_order": "ferrimagnetic", "kind_of_order_is_decided_in_this_method": false}, "notes_on_the_results": {"notes": ["The basins leave out 8% of the cell, where the density is under 0.001 electrons per bohr³.", "The remaining notes are on the crystal's structure and ground state.", "The magnetic order is undecided, since the lowest states are too close to rank with confidence."]}, "run_times": {"this_property": ["Our DFT code, r²SCAN+U single point with Bader charges (38 atoms, 80 k-points, spin-polarised): 2.7 min on 16 vCPUs (AMD EPYC)."]}}